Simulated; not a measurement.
{"formula": "TaW3", "space_group": "P4/mmm", "property": "electric field gradients and quadrupole couplings", "method": {"name": "r²SCAN", "program": "dft", "known_error": "In our tests on 74 crystals, 83 quadrupole couplings of various elements lay typically 10% from the measured ones, and within 25% four times in five, though small ones can be far off."}, "notes": ["The gradients are for atoms at rest. Vzz is the tensor's principal value of largest size. A coupling is the size of eQVzz/h, for the isotope's tabulated quadrupole moment Q (Stone, IAEA, INDC(NDS)-0833, 2021). A site's number counts its element's sites in the structure's order.", "Spin–orbit coupling is left out, which can move the gradients at and beside Ta and W. In our tests it moved some heavy elements' by next to nothing, and Bi's in Bi₂Se₃ by over half.", "We haven't compared a gradient at W1 and W2 with measurement, so the known error doesn't cover it."], "caution": "Some of these results are doubtful; see the notes after them.", "values": {"sites": {"Ta": {"Vzz_1e21_V_per_m2": -3.33, "asymmetry": 0.0, "Vzz_axis": "along c", "isotope": "181Ta", "quadrupole_coupling_size_MHz": 255, "highest_NQR_line_MHz": 54.6}, "W1": {"Vzz_1e21_V_per_m2": 4.57, "asymmetry": 0.0}, "W2": {"Vzz_1e21_V_per_m2": 4.86, "asymmetry": 0.86}}}, "structure": {"cell": {"a": 4.518, "c": 3.197}, "sites": [["Ta", "1a", 0, 0, 0], ["W", "1c", 0.5, 0.5, 0], ["W", "2e", 0, 0.5, 0.5]], "relaxed_in": "r²SCAN", "starting_structure": "a calculated one from the Alexandria database"}, "ground_state": {"method": "r²SCAN", "program": "dft", "energy_above_hull_meV_per_atom": 8, "magnetic_order": "none"}, "notes_on_the_results": {"notes": ["At Ta, a coarser mesh of k-points changes the gradient by 9%.", "By Löwdin's projections, Ta's d orbitals hold 4.13 electrons, and dxy + dx²−y² − (dxz + dyz)/2 − dz² is 0.00, with z along the axis of Vzz. These counts move charge from anions to cations, so they compare only between sites with like neighbours, and to about 0.03 electron. A positive imbalance makes Vzz more positive, but uneven p orbitals, which aren't counted, often outweigh it.", "At W1 and W2, a coarser mesh of k-points may change the gradient by up to a quarter, or by 0.04 × 10²¹ V/m² where it is small.", "Where the asymmetry is near 1, Vzz's sign and axis say little."]}, "run_times": {"this_property": ["r²SCAN single point with electric field gradients (4 atoms, 15,876 k-points): 16 s on 16 vCPUs (Intel Xeon).", "r²SCAN single point with electric field gradients (4 atoms, 5,746 k-points): 21 s on 4 vCPUs (Intel Xeon).", "r²SCAN single point (4 atoms, 3,328 k-points): 19 s on 4 vCPUs (Intel Xeon).", "Together these used 6.9 vCPU-minutes."]}}